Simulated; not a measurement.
{"formula": "Sr2InGaN", "space_group": "P2_1/m", "property": "Bader charges", "method": {"name": "r²SCAN+rVV10, with Bader's analysis of the density", "program": "our DFT code", "known_error": "In our tests on over 100 crystals, our DFT code's and VASP's mean charges of an element differed by 0.01 e in the median, and by about 0.3 e at most, in perchlorates, where our DFT code's match a calculation with all the electrons."}, "notes": ["A Bader charge is not an oxidation state: in a salt it's usually smaller, and in an alloy it also counts how the atoms share the space.", "Our own script averages the atoms' charges, and gives any maximum of the density on a bond between two like atoms of a non-metal or metalloid to those atoms.", "Electrons between the atoms, as in an electride, count as an atom's unless the density has a maximum there."], "values": {"mean_charges_e": {"Sr": 1.4, "In": -0.94, "Ga": -0.05, "N": -1.8}, "mean_basin_volumes_Å3": {"Sr": 20.6, "In": 42.7, "Ga": 24.5, "N": 19.7}}, "structure": {"cell": {"a": 7.357, "b": 3.993, "c": 9.223, "beta": 109.07}, "sites": [["Sr", "2e", 0.1911, 0.25, 0.4678], ["Sr", "2e", 0.188, 0.25, 0.8676], ["In", "2e", 0.6929, 0.25, 0.8015], ["Ga", "2e", 0.5595, 0.25, 0.2657], ["N", "2e", 0.8295, 0.25, 0.3355]], "relaxed_in": "r²SCAN+rVV10", "starting_structure": "a calculated one from the Alexandria database"}, "ground_state": {"method": "r²SCAN+rVV10", "program": "our DFT code", "energy_above_hull_meV_per_atom": 54, "magnetic_order": "none"}, "run_times": {"this_property": ["Our DFT code, r²SCAN+rVV10 single point with Bader charges (10 atoms, 360 k-points): 17 s on 16 vCPUs (AMD EPYC)."]}}